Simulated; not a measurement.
{"formula": "Cu2MnAl", "space_group": "Fm-3m", "property": "relaxed structure and ground state", "method": {"name": "LAK", "program": "VASP 6.6.1", "in_general": "The crystal is relaxed with density functional theory in VASP, a plane-wave PAW code, using LAK, a meta-GGA functional, with spin. DFT starts from a learned potential's guess (PET-MAD or PET-OMat) where that lies near the starting structure, and from the starting structure too where the guess goes far. A few collinear magnetic orders are tried wherever a moment survives, and the relaxation keeps the starting symmetry unless such an order lowers it. All this is at 0 K, for perfectly ordered crystals, without zero-point energy, spin–orbit coupling, a Hubbard U or long-range dispersion forces. VASP gives the energies, forces and stresses, and our own optimiser moves the atoms and the cell, with the stress corrected for the finite cutoff."}, "values": {"volume_Å3_per_atom": 13.52, "density_g_per_cm3": 6.42, "formation_energy_eV_per_atom": -0.212, "band_gap_eV": 0.0, "magnetic_order": "ferromagnetic", "net_spin_moment_μB_per_formula_unit": 3.89, "largest_atomic_spin_moment_μB": 3.89}, "structure": {"cell": {"a": 6.002}, "sites": [["Cu", "8c", 0.25, 0.25, 0.25], ["Mn", "4a", 0, 0, 0], ["Al", "4b", 0.5, 0.5, 0.5]], "relaxed_in": "LAK", "starting_structure": "a measured one from the Crystallography Open Database", "before_relaxation": {"space_group": "Fm-3m", "cell": {"a": 5.95}, "sites": [["Cu", "8c", 0.25, 0.25, 0.25], ["Mn", "4a", 0, 0, 0], ["Al", "4b", 0.5, 0.5, 0.5]]}}, "measured": ["Measured at an unlisted temperature: a = 5.950 Å (Wyckoff, The Structure of Crystals, second edition, 1931; COD 5910083). Cells that old were often given in kX units, and so may be 0.2% too short. The relaxed volume is 2.6% larger."], "notes_on_the_results": {"notes": ["Relaxed Cu₂MnAl: space group Fm-3m, 4 atoms in the primitive cell, 13.52 Å³ per atom, 6.42 g/cm³", "Neighbours: Cu has 4 Mn at 2.60 Å, 4 Al at 2.60 Å and 6 Cu at 3.00 Å. Mn has 8 Cu at 2.60 Å and 6 Al at 3.00 Å. Al has 8 Cu at 2.60 Å and 6 Mn at 3.00 Å.", "Formation energy: −0.212 eV per atom, from fcc Cu (space group Fm-3m), antiferromagnetic δ-Mn (space group Im-3m, not its usual form) and fcc Al (space group Fm-3m).", "Magnetism: ferromagnetic, with a net moment of 3.89 μB per formula unit (μ₀M = 0.838 T). The moments within atomic spheres, whose radii are about 0.4 of each atom's shortest bond and so grow with it, are Cu 0.03, Mn 3.89, Al −0.06 μB.", "This is the lowest state found from five collinear starts. On the structure relaxed from parallel spins, rougher runs with fewer k-points give the states these energies in meV per Mn, by the share of Mn–Mn pairs that are opposed: parallel, 0; 2/3 at 4.25 Å and none at 6.00 Å, +53; 1/3 at 4.25 Å and 1/3 at 6.00 Å, +68; half at 4.25 Å and all at 6.00 Å, +150. With each relaxed and with the full k-points, the best other state lies 81 meV per Mn higher. The list leaves out further states, from +165 up.", "Band gap (LAK): none, so it is a metal. The density of states at the Fermi level, averaged over about 0.1 eV, is 0.32 per eV per atom. Its spin polarisation is 16%, in favour of the minority spin."]}, "run_times": {"this_calculation": ["VASP, LAK single point, 7 runs (spin-polarised, light settings): from 56 s (4 atoms, 5×5×5 k-mesh) to 17 min (16 atoms, 128 k-points) on 4 vCPUs, summing to 43 min.", "VASP, LAK single point, 3 runs (8 atoms, 400 k-points, spin-polarised): 4.0 to 15 min each on 16 vCPUs (AMD EPYC), summing to 32 min.", "The learned potential PET-OMat, finite-difference Hessian to precondition DFT's relaxation, 5 runs: from 8 s (4 atoms) to 13 s (8 atoms) on 4 vCPUs, summing to 48 s.", "VASP, LAK relaxation (4 atoms, 7×7×7 k-mesh, spin-polarised, 4 steps): 5.9 min on 4 vCPUs (AMD EPYC).", "VASP, LAK relaxation, 5 runs (spin-polarised): from 4.9 min (4 atoms, 2,000 k-points, 3 steps) to 40 min (8 atoms, 400 k-points, 4 steps) on 16 vCPUs, summing to 96 min.", "VASP, LAK single point with band energies (4 atoms, 2,000 k-points, bands at 83 k-points, spin-polarised): 2.6 min on 16 vCPUs (AMD EPYC).", "Together these used 38 vCPU-hours."]}}